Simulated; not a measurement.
{"formula": "TaNb3(PO4)6", "space_group": "R3", "property": "band gap", "method": {"name": "HSE06, without phonons or spin–orbit coupling", "program": "dft", "known_error": "In our one test on a magnet of a 4d or 5d metal HSE06's gap was about 2 eV wider than the measured one, and in 44 magnetic insulators of 3d metals it missed by 0.7 eV on average."}, "notes": ["Spin–orbit coupling, which is left out, may change this gap.", "An atomic sphere holds only a third to three quarters of a 4d or 5d ion's spin.", "Coordinates of k are in the reciprocal axes of the conventional cell.", "The remaining notes are on the crystal's structure and ground state.", "r²SCAN can choose the wrong magnetic order, or give one to a crystal that really has none."], "caution": "Some of these results are doubtful; see the notes after them.", "structure": {"cell": {"a": 8.785, "c": 21.978}, "sites": [["Ta", "3a", 0, 0, -0.0007], ["Nb", "3a", 0, 0, 0.2169], ["Nb", "3a", 0, 0, 0.4982], ["Nb", "3a", 0, 0, 0.7158], ["P", "9b", -0.0011, 0.2838, 0.1084], ["P", "9b", 0.0038, 0.7177, 0.6067], ["O", "9b", 0.0235, 0.1972, 0.7659], ["O", "9b", 0.0184, 0.19, 0.0522], ["O", "9b", 0.0311, 0.8264, 0.2675], ["O", "9b", 0.0364, 0.8306, 0.5503], ["O", "9b", 0.1573, 0.6821, 0.3299], ["O", "9b", 0.1645, 0.6931, 0.6159], ["O", "9b", 0.1651, 0.4626, 0.1135], ["O", "9b", 0.16, 0.4612, 0.8318]], "relaxed_in": "r²SCAN", "starting_structure": "a guess, made by putting other elements into another crystal's structure, and relaxing or resizing it with learned potentials"}, "values": {"band_gap_eV": 0.78, "gap_type": "direct", "valence_top_at": "Γ", "conduction_bottom_at": "Γ", "least_direct_gap_eV": 0.78, "band_gap_with_spin_orbit_eV": null, "sizes_of_the_largest_moments_within_atomic_spheres_μB": {"Nb": 0.49}}, "ground_state": {"method": "r²SCAN", "program": "dft", "energy_above_hull_meV_per_atom": 0, "band_gap_eV": 0.2, "band_gap_with_spin_orbit_eV": 0.19, "magnetic_order": "ferromagnetic"}, "notes_on_the_results": {"notes": ["Both edges belong to the majority spin.", "The conduction bands are as low at a point near k = (0.33, 0.06, 0.44), to within 0.01 eV.", "HSE06 can hold up moments and open a false gap in a compound of a 4d or 5d metal that is really a metal, as many ruthenates and molybdates are.", "HSE06 with spin–orbit coupling isn't set up here for magnets. The change that the coupling makes in r²SCAN would leave a gap of 0.77 eV, but what it does to this partly filled shell there needn't hold in HSE06."]}, "run_times": {"this_property": ["HSE06 single point with band energies, 2 runs (34 atoms, 16 k-points, spin-polarised): 2.0 min (bands at 3 k-points) and 3.0 min (bands at 4 k-points) on 16 vCPUs (AMD EPYC).", "PBEsol+U single point, 2 runs (34 atoms, 9 k-points, spin-polarised): 19 to 24 s each on 4 vCPUs (AMD EPYC).", "PBEsol+U search for the lowest filling of the orbitals (34 atoms, 9 k-points, spin-polarised, light settings): 3.8 min on 4 vCPUs (AMD EPYC).", "HSE06 single point with band energies (34 atoms, 16 k-points, bands at 4 k-points, spin-polarised): 5.9 min on 16 vCPUs (AMD EPYC).", "Together these used 3.2 vCPU-hours."]}}